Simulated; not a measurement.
{"formula": "YCo4Al", "space_group": "P-6m2", "property": "plasma frequency and Fermi velocity", "method": {"name": "r²SCAN", "program": "The DFT code and BoltzTraP2 26.3.1", "known_error": "In our tests on 28 metals, its plasma frequencies missed the measured ones by 13% in the median and were mostly too high, most of all in the magnets Fe and FeSn, at 1.7 and 2.6 times the measured."}, "notes": ["BoltzTraP2 interpolated the bands from 189 irreducible k-points. The sums over the Fermi surface are at 300 K, without spin–orbit coupling. The plasma frequency is Drude's, unscreened. All electrons are taken to have one mean free path λ, which isn't calculated. Correlations that make electrons heavier are left out.", "These are the figures of the magnetic order that is given, and can change much with that order.", "The remaining notes are on the crystal's structure and ground state.", "r²SCAN puts the magnetic metals Cr, Fe and Co too low in energy beside many of their compounds, so one that has been made can seem unstable, most of all where that element is among its competing phases.", "r²SCAN can give a metal moments that are too large, or that the real one lacks, and can choose the wrong order."], "values": {"plasma_frequency_eV": 4.24, "rms_fermi_velocity_1e5_m_per_s": 4.1, "resistivity_times_mean_free_path_1e-16_ohm_m2": 13.3, "lowest_plasma_frequency_eV": 3.8, "highest_plasma_frequency_eV": 4.99, "resistivity_times_mean_free_path_along_best_axis_1e-16_ohm_m2": 12.6, "resistivity_times_mean_free_path_along_worst_axis_1e-16_ohm_m2": 13.6, "spin_polarisation_of_current_percent": 50}, "structure": {"cell": {"a": 5.041, "c": 3.885}, "sites": [["Y", "1a", 0, 0, 0], ["Co", "1c", "1/3", "2/3", 0], ["Co", "3k", 0.497, 0.503, 0.5], ["Al", "1e", "2/3", "1/3", 0]], "relaxed_in": "r²SCAN", "starting_structure": "a calculated one from the Materials Project"}, "ground_state": {"method": "r²SCAN", "program": "dft", "energy_above_hull_meV_per_atom": 76, "magnetic_order": "ferromagnetic"}, "notes_on_the_results": {"notes": ["The plasma frequency is 3.80 eV in the ab plane and 4.99 along c, with a root mean square of 4.24.", "The resistivity times λ is 13.6 × 10⁻¹⁶ Ω m² in the ab plane and 12.6 along c, with a harmonic mean of 13.3.", "The mean plasma frequency is 3.67 eV for the majority spin and 2.11 eV for the minority spin, which add in squares. In these sums the two spins have 0.17 and 0.41 states per eV and atom, with root-mean-square velocities of 6.50 and 2.44 × 10⁵ m/s. With one relaxation time, the current's spin polarisation is 50%, in favour of the majority spin."]}, "run_times": {"this_property": ["r²SCAN single point with band energies (6 atoms, 1,300 k-points, bands at 84 k-points, spin-polarised): 36 s on 4 vCPUs (AMD EPYC).", "r²SCAN single point with band energies, 2 runs (6 atoms, 1,300 k-points, spin-polarised): 20 s (bands at 189 k-points) and 28 s (bands at 320 k-points) on 16 vCPUs (AMD EPYC).", "BoltzTraP2, band interpolation and Boltzmann transport, 2 runs (6 atoms): 16 s (13 bands, 189 irreducible k-points) and 18 s (14 bands, 84 irreducible k-points) on 4 vCPUs (AMD EPYC).", "Together these used 17 vCPU-minutes."]}}